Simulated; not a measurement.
{"formula": "BaGd2Si2S8", "space_group": "Cc", "property": "relaxed structure and formation energy", "method": {"name": "r²SCAN", "program": "dft", "known_error": "On compounds other than oxides and halides in our tests, it missed measured formation enthalpies by 0.06 eV per atom and volumes by 1.6% on average. Its competing phases and elements may have used any of our builds. Put on one zero, their energies agreed within 0.13 meV per atom in nine of ten, but about one magnetic run in fifty ended in another state."}, "notes": ["A learned potential took the relaxation's first steps, and DFT finished it. No distortion of lower symmetry was looked for, except any that an order of spins or orbitals brings, so the crystal may be unstable against one.", "The hull is built from a list of measured and predicted phases of these elements, in the same method. Most of those were relaxed by a learned potential and then loosely by DFT, which in a few left the potential's cell as it was.", "A label such as Gd1 counts that element's sites, in the structure's order.", "Our list of phases has no other structure of this formula, so none was compared.", "The gap in r²SCAN is typically 20 to 30% too narrow, by our tests.", "r²SCAN can choose the wrong magnetic order, or give one to a crystal that really has none."], "caution": "Some of these results are doubtful; see the notes after them.", "structure": {"cell": {"a": 15.348, "b": 9.261, "c": 10.259, "beta": 120.29}, "sites": [["Ba", "4a", 0, 0.0644, 0], ["Gd", "4a", 0.1678, 0.4025, 0.4998], ["Gd", "4a", 0.3225, 0.0694, 0.011], ["Si", "4a", 0.2403, 0.2687, 0.2313], ["Si", "4a", 0.4036, 0.2231, 0.7695], ["S", "4a", 0.1658, 0.2652, 0.9902], ["S", "4a", 0.1759, 0.1448, 0.34], ["S", "4a", 0.2295, 0.4832, 0.2932], ["S", "4a", 0.255, 0.1484, 0.7016], ["S", "4a", 0.3825, 0.1789, 0.3005], ["S", "4a", 0.3845, 0.4287, 0.6711], ["S", "4a", 0.4866, 0.094, 0.701], ["S", "4a", 0.4885, 0.2175, 0.0104]], "relaxed_in": "r²SCAN", "before_relaxation": {"source": "a guess, made by putting other elements into another crystal's structure, and relaxing or resizing it with learned potentials", "space_group": "Cc", "cell": {"a": 15.458, "b": 9.165, "c": 10.188, "beta": 119.53}, "sites": [["Ba", "4a", 0, 0.0734, 0], ["Gd", "4a", 0.1709, 0.4025, 0.5023], ["Gd", "4a", 0.3272, 0.0619, 0.0094], ["Si", "4a", 0.2419, 0.2639, 0.2314], ["Si", "4a", 0.408, 0.2293, 0.7714], ["S", "4a", 0.1713, 0.2627, 0.9914], ["S", "4a", 0.1753, 0.1402, 0.338], ["S", "4a", 0.2336, 0.4801, 0.2965], ["S", "4a", 0.2611, 0.1527, 0.7021], ["S", "4a", 0.3817, 0.1677, 0.3031], ["S", "4a", 0.3867, 0.4375, 0.6735], ["S", "4a", 0.4906, 0.1016, 0.6998], ["S", "4a", 0.4914, 0.2204, 0.0117]]}}, "values": {"formation_energy_eV_per_atom": -1.701, "energy_above_hull_meV_per_atom": 0, "cohesive_energy_eV_per_atom": 5.01, "band_gap_eV": 2.5, "gap_is_direct": true, "least_direct_gap_eV": 2.5, "density_g_per_cm3": 4.03, "volume_Å3_per_atom": 24.22, "magnetic_order": "antiferromagnetic", "kind_of_order_is_decided_in_this_method": false, "net_moment_μB_per_formula_unit": 0.0, "dimensions_of_bonding": 3, "is_polar": true, "nearest_neighbours_Å": {"Si–S": 2.1, "Gd–S": 2.74, "Ba–S": 3.06}, "neighbours": {"Ba": "9 S at 3.06 to 3.91 Å and 3 Si (1 at 3.74, 1 at 3.77 and 1 at 3.85 Å) [1 more S at 4.27 Å]", "Gd1": "8 S at 2.82 to 3.08 Å", "Gd2": "8 S (6 at 2.74 to 2.93 and 2 at 3.32 to 3.58 Å) and 3 Si (1 at 3.55, 1 at 3.58 and 1 at 3.60 Å)", "Si1 and Si2": "4 S at 2.10 to 2.16 Å [SiS₄ tetrahedron, angles 103 to 120°]", "S1, S2 and S8": "1 Si at 2.14 to 2.16 Å, 2 Gd at 2.84 to 3.08 Å and 1 Ba at 3.19 to 3.24 Å", "S3 and S7": "1 Si at 2.11 to 2.12 Å, 2 Gd at 2.74 to 2.92 Å and 1 Ba at 3.61 to 3.84 Å", "S4": "1 Si at 2.14 Å, 3 Gd (1 at 2.89, 1 at 2.97 and 1 at 3.32 Å) and 1 Ba at 3.91 Å", "S5": "1 Si at 2.10 Å, 2 Gd at 2.82 and 3.58 Å and 1 Ba at 3.06 Å", "S6": "1 Si at 2.11 Å, 1 Gd at 2.88 Å and 2 Ba at 3.06 and 3.17 Å"}, "lowest_mixture_of_other_formulas": [{"formula": "Gd4Si3S12", "space_group": "P2_1/c", "share_of_atoms": 0.731, "formation_energy_eV_per_atom": -1.624, "structure_is_from": "the Materials Project"}, {"formula": "Ba2SiS4", "space_group": "P2_1/m", "share_of_atoms": 0.269, "formation_energy_eV_per_atom": -1.898, "structure_is_by_analogy": true}], "energy_above_that_mixture_meV_per_atom": -4}, "notes_on_the_results": {"notes": ["The lowest orders that were compared lie within 1 meV per magnetic atom of each other, so in this method the crystal would order only below about 10 K, if at all, unless other pairs of spins couple more strongly.", "Through its 9 S, Ba shares edges with 7 Gd and 4 Si, and corners with 2 Ba, 3 Gd and 1 Si. Through its 8 S, Gd1 shares edges with 4 Ba, 1 Gd and 4 Si, and corners with 1 Ba and 6 Gd. Through its 8 S, Gd2 shares edges with 3 Ba, 3 Gd and 4 Si, and corners with 2 Ba and 4 Gd. Through its 4 S, Si1 shares edges with 2 Ba and 4 Gd. Through its 4 S, Si2 shares edges with 2 Ba and 4 Gd, and a corner with 1 Ba.", "The formation energy is relative to bcc Ba, ferromagnetic hcp Gd, diamond Si and orthorhombic S₈.", "The magnetic order is undecided, since the lowest states are too close to rank with confidence.", "The band gap is direct, at the zone-boundary point k = (0.5, 0.5, 0). The conduction bands are as low at Γ, to within 0.01 eV. Here k is in the reciprocal axes of the conventional cell."]}, "run_times": {"relaxation_and_ground_state": ["The learned potential PET-OMat, first guess at the structure, which DFT may not use (26 atoms): 11 s on 4 vCPUs (AMD EPYC).", "r²SCAN single point, 17 runs (spin-polarised): from 8 s (26 atoms, 16 k-points, light settings) to 95 s (26 atoms, 60 k-points) on 16 vCPUs, summing to 8.3 min.", "r²SCAN relaxation (26 atoms, 16 k-points, spin-polarised, 6 steps): 23 s on 16 vCPUs (AMD EPYC).", "r²SCAN single point with band energies, 2 runs (26 atoms, 60 k-points, spin-polarised): 2.2 min (bands at 55 k-points) and 3.7 min (bands at 84 k-points) on 16 vCPUs (Intel Xeon).", "Together these used 3.9 vCPU-hours."]}}